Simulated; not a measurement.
{"formula": "Zr6FeAl2H10", "space_group": "P-62c", "property": "plasma frequency and Fermi velocity", "method": {"name": "r²SCAN", "program": "The DFT code and BoltzTraP2 26.3.1", "known_error": "In our tests on 28 metals, its plasma frequencies missed the measured ones by 13% in the median and were mostly too high, most of all in the magnets Fe and FeSn, at 1.7 and 2.6 times the measured."}, "notes": ["BoltzTraP2 interpolated the bands from 72 irreducible k-points. The sums over the Fermi surface are at 300 K, without spin–orbit coupling. The plasma frequency is Drude's, unscreened. All electrons are taken to have one mean free path λ, which isn't calculated. Correlations that make electrons heavier are left out.", "These are the figures of the magnetic order that is given, and can change much with that order.", "The remaining notes are on the crystal's structure and ground state.", "r²SCAN can give a metal moments that are too large, or that the real one lacks, and can choose the wrong order."], "values": {"plasma_frequency_eV": 1.34, "rms_fermi_velocity_1e5_m_per_s": 1.61, "resistivity_times_mean_free_path_1e-16_ohm_m2": 48.2, "lowest_plasma_frequency_eV": 1.18, "highest_plasma_frequency_eV": 1.62, "resistivity_times_mean_free_path_along_best_axis_1e-16_ohm_m2": 32.7, "resistivity_times_mean_free_path_along_worst_axis_1e-16_ohm_m2": 63.2}, "structure": {"cell": {"a": 8.115, "c": 7.104}, "sites": [["Zr", "6g", 0.2606, 0, 0], ["Zr", "6h", 0.049, 0.6235, 0.25], ["Fe", "2b", 0, 0, 0.25], ["Al", "4f", "1/3", "2/3", 0.5534], ["H", "2a", 0, 0, 0], ["H", "6g", 0.7184, 0, 0], ["H", "6h", 0.1167, 0.4089, 0.25], ["H", "6h", 0.2402, 0.1198, 0.25]], "relaxed_in": "r²SCAN", "starting_structure": "a calculated one from the Materials Cloud three-dimensional crystals database, as copied in the data set Massive Atomic Diversity"}, "ground_state": {"method": "r²SCAN", "program": "dft", "energy_above_hull_meV_per_atom": 130, "magnetic_order": "antiferromagnetic"}, "notes_on_the_results": {"notes": ["The plasma frequency is 1.18 eV in the ab plane and 1.62 along c, with a root mean square of 1.34. On their own k-mesh, these sums have 0.29 states per eV and atom at the Fermi level.", "The resistivity times λ is 63.2 × 10⁻¹⁶ Ω m² in the ab plane and 32.7 along c, with a harmonic mean of 48.2."]}, "run_times": {"this_property": ["r²SCAN single point with band energies, 3 runs (38 atoms, 252 k-points, spin-polarised): from 55 s (bands at 32 k-points) to 3.2 min (bands at 320 k-points) on 16 vCPUs (AMD EPYC), summing to 5.3 min.", "BoltzTraP2, band interpolation and Boltzmann transport, 2 runs (38 atoms, 20 bands): 4 s (72 irreducible k-points) and 5 s (32 irreducible k-points) on 4 vCPUs (AMD EPYC).", "Together these used 86 vCPU-minutes."]}}